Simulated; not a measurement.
{"formula": "MoTe2", "space_group": "P-6m2", "property": "relaxed structure and formation energy", "method": {"name": "r²SCAN+rVV10", "program": "dft", "known_error": "On layered crystals in our tests, it missed measured formation enthalpies by 0.08 eV per atom and volumes by 1.9% on average. Its competing phases and elements may have used any of our builds. Put on one zero, their energies agreed within 0.13 meV per atom in nine of ten, but about one magnetic run in fifty ended in another state."}, "notes": ["A learned potential took the relaxation's first steps, and DFT finished it. No distortion of lower symmetry was looked for, except any that an order of spins or orbitals brings, so the crystal may be unstable against one.", "The values with spin–orbit coupling rest on a further run, with no atom moved. All the others leave it out.", "The hull is built from a list of measured and predicted phases of these elements, in the same method. Most of those were relaxed by a learned potential and then loosely by DFT, which in a few left the potential's cell as it was.", "In our tests the cohesive energies of 22 transition metals missed by 0.4 eV per atom on average, and a compound carries its elements' errors in proportion.", "A label such as Mo1 counts that element's sites, in the structure's order.", "The formation energy is relative to bcc Mo and trigonal Te.", "Without spin–orbit coupling, a narrow gap in r²SCAN+rVV10 of a compound of Sb, Te, Hg or Tl can be too wide as well as too narrow."], "structure": {"cell": {"a": 3.547, "c": 28.715}, "sites": [["Mo", "1a", 0, 0, 0], ["Mo", "1d", "1/3", "2/3", 0.5], ["Mo", "2g", 0, 0, 0.2523], ["Te", "2g", 0, 0, 0.4376], ["Te", "2h", "1/3", "2/3", 0.0624], ["Te", "2i", "2/3", "1/3", 0.1899], ["Te", "2i", "2/3", "1/3", 0.3147]], "relaxed_in": "r²SCAN+rVV10", "before_relaxation": {"source": "a calculated one from the Open Quantum Materials Database", "space_group": "P-6m2", "cell": {"a": 3.558, "c": 29.473}, "sites": [["Mo", "1a", 0, 0, 0], ["Mo", "1d", "1/3", "2/3", 0.5], ["Mo", "2g", 0, 0, 0.2512], ["Te", "2g", 0, 0, 0.4386], ["Te", "2h", "1/3", "2/3", 0.0614], ["Te", "2i", "2/3", "1/3", 0.1898], ["Te", "2i", "2/3", "1/3", 0.3127]]}}, "values": {"formation_energy_eV_per_atom": -0.298, "energy_above_hull_meV_per_atom": 8, "cohesive_energy_eV_per_atom": 3.97, "band_gap_eV": 0.94, "gap_is_direct": false, "least_direct_gap_eV": 1.07, "density_g_per_cm3": 7.46, "volume_Å3_per_atom": 26.07, "magnetic_order": "none", "formation_energy_with_spin_orbit_eV_per_atom": -0.289, "band_gap_with_spin_orbit_eV": 0.92, "least_direct_gap_with_spin_orbit_eV": 0.94, "dimensions_of_bonding": 2, "is_polar": false, "nearest_neighbours_Å": {"Mo–Te": 2.72}, "neighbours": {"Mo1, Mo2 and Mo3": "6 Te at 2.72 Å [MoTe₆ trigonal prism]", "Te1, Te2, Te3 and Te4": "3 Mo at 2.72 Å"}, "shortest_distances_of_other_pairs_Å": {"Mo–Mo": 3.55}, "lowest_mixture_of_other_formulas": [{"formula": "MoTe3", "space_group": "P2_1/c", "share_of_atoms": 0.533, "formation_energy_eV_per_atom": -0.172, "structure_is_by_analogy": true}, {"formula": "Mo3Te4", "space_group": "R-3", "share_of_atoms": 0.467, "formation_energy_eV_per_atom": -0.291, "structure_is_from": "the Materials Project"}], "energy_above_that_mixture_meV_per_atom": -71}, "measured": ["Measured on MoTe2 (2H, P63/mmc): band gap 0.88 eV (300 K, infrared measurement at ambient conditions).", "Measured on MoTe2 (2H, P63/mmc): band gap 1.0 eV.", "Measured on MoTe2 (P63/mmc): cohesive energy 4.05 eV per atom (heats of formation).", "Measured on MoTe2 (hexagonal, P63/mmc): density 7.7 g/cm³ (298 K).", "Measured on MoTe2 (P63/mmc): density 7.7 g/cm³.", "Measured on MoTe2 (P21/m): formation enthalpy -84 kJ/mol (powder, 298.15 K, quoted from O'Hare and Hope).", "Measured on MoTe2 (P63/mmc): smallest direct gap 1.06 eV (spectroscopic ellipsometry).", "Measured on MoTe2 (P63/mmc): smallest direct gap 1.06 eV (roughly, as the A exciton's energy, at an unstated temperature, by spectroscopic ellipsometry, on exfoliated multilayer flakes).", "Measured on Te2Mo (P63/mmc): volume 24.96 Å³/atom (diffraction)."], "notes_on_the_results": {"notes": ["Through its 6 Te, each Mo shares edges with 6 Mo.", "The strongest bonds, judged by their lengths, form layers, and the shortest contact between those is Te–Te at 4.08 Å.", "The crystal lies 8 meV per atom above another structure of this formula, a measured one (COD 9009147) in space group P6_3/mmc. That structure has a formation energy of −0.306 eV per atom and 25.7 Å³ per atom, and is listed with 6 atoms in its primitive cell. On its own mesh of k-points, that structure's gap is 0.9 eV in r²SCAN+rVV10 (a full calculation, which looks between those k-points, may find it up to 1 eV narrower, or closed).", "No moments survive from a start with parallel spins.", "The band gap is indirect, from Γ to a point near k = (0.2, 0.2, 0). The least direct gap lies at K. Here k is in the reciprocal axes of the conventional cell."]}, "run_times": {"relaxation_and_ground_state": ["The learned potential PET-MAD, first guess at the structure, which DFT may not use (12 atoms): 21 s on 4 vCPUs (AMD EPYC).", "r²SCAN+rVV10 single point, 2 runs (12 atoms, 49 k-points): 7 s and 24 s (spin-polarised) on 4 vCPUs (AMD EPYC).", "r²SCAN+rVV10 relaxation (12 atoms, 49 k-points, 6 steps): 18 s on 4 vCPUs (AMD EPYC).", "r²SCAN+rVV10 relaxation (12 atoms, 242 k-points, 2 steps): 10 s on 16 vCPUs (AMD EPYC).", "r²SCAN+rVV10 single point with band energies (12 atoms, 162 k-points, bands at 61 k-points): 14 s on 16 vCPUs (AMD EPYC).", "r²SCAN+rVV10 single point with band energies (12 atoms, 162 k-points, bands at 14 k-points): 28 s on 4 vCPUs (AMD EPYC).", "r²SCAN+rVV10+SOC single point with band energies (12 atoms, 49 k-points, bands at 10 k-points): 15 s on 16 vCPUs (AMD EPYC).", "Together these used 17 vCPU-minutes."]}}